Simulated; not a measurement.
{"formula": "Sr2InBiP", "space_group": "P2_1/m", "property": "band gap", "method": {"name": "HSE06, without phonons or spin–orbit coupling, but for the values that name the coupling", "program": "dft", "known_error": "In our tests HSE06 closed several narrow gaps, of up to 0.3 eV, and an optical one of 0.75 eV. A zero can also be false where the real crystal has a lower symmetry."}, "values": {"band_gap_eV": 0.0, "band_gap_with_spin_orbit_eV": 0.0}, "structure": {"cell": {"a": 7.984, "b": 4.477, "c": 9.778, "beta": 107.17}, "sites": [["Sr", "2e", 0.1958, 0.25, 0.4654], ["Sr", "2e", 0.207, 0.25, 0.8904], ["In", "2e", 0.4967, 0.25, 0.3001], ["Bi", "2e", 0.7413, 0.25, 0.8237], ["P", "2e", 0.8165, 0.25, 0.3198]], "relaxed_in": "r²SCAN+rVV10", "starting_structure": "a calculated one from the Alexandria database"}, "ground_state": {"method": "r²SCAN+rVV10", "program": "dft", "energy_above_hull_meV_per_atom": 110, "band_gap_eV": 0.0, "band_gap_with_spin_orbit_eV": 0.0, "magnetic_order": "none"}, "notes_on_the_results": {"notes": ["When HSE06 is made self-consistent with spin–orbit coupling, there is still no gap."]}, "run_times": {"this_property": ["HSE06 single point with band energies (10 atoms, 50 k-points, bands at 9 k-points): 15 s on 16 vCPUs (AMD EPYC).", "r²SCAN+SOC single point with band energies (10 atoms, 96 k-points, with a search for the band edges over many further k-points): 13 s on 16 vCPUs (AMD EPYC).", "HSE06+SOC single point with band energies (10 atoms, 50 k-points, bands at 3 k-points): 3.5 min on 32 vCPUs (Intel Xeon).", "r²SCAN single point (10 atoms, 32 k-points): 14 s on 4 vCPUs (Intel Xeon).", "r²SCAN single point (10 atoms, 280 k-points): 12 s on 16 vCPUs (AMD EPYC).", "r²SCAN single point with band energies (10 atoms, 144 k-points, bands at 213 k-points): 12 s on 16 vCPUs (AMD EPYC).", "Together these used 2.1 vCPU-hours."]}}